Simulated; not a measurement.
{"property": "XPS core-level shifts at a defect", "host": "rock-salt MgO", "formula": "MgO", "space_group": "Fm-3m", "defect": "C on a site of O", "symbol": "C_O(-2)", "charge": -2, "series": ["Core-level shifts of the host's atoms around a guest on a site of O in rock-salt MgO"], "method": "Every value is calculated by DFT, and not measured, in the plane-wave PAW program VASP 6.6.1. The cell has 160 sites, on a lattice from r²SCAN in our DFT code, with one mean-value k-point, a cutoff of 410 eV and the PAW files C, Mg_GW and O. The start is the lowest state of this charge in an earlier search of many sites, shapes and spins, in r²SCAN and HSE06. Its relaxation is in the meta-GGA r²SCAN, as a closed shell. That state's bonds, charges and core levels are used to choose at most three atoms, within 5.5 Å of the defect. On that structure, r²SCAN, the screened hybrid HSE06 and the GGA PBEsol give each one's binding energy as the difference of two total energies (ΔSCF), without and with a whole core hole. Its electron leaves the cell, the valence electrons relax, and the atoms and the other core electrons are held. The hole has no spin, and there is no spin–orbit coupling. Such an energy holds a constant of the PAW file, so only its shift is given, from a reference in the same supercell. Our own code aligns each cell with the perfect one by its far atoms' core levels, and takes out the potential of a charged defect's images, as Kumagai and Oba's point charges (Phys. Rev. B 89, 195205) in the crystal's calculated static permittivity. Bader charges are from critic2, with the smooth valence density summed in the whole density's basins, so they can differ from all-electron ones. The warm-ups start from neutral atoms' density, which in a charged cell draws a harmless warning from VASP's mixer (BRMIX).", "definitions": "A positive shift is to a higher binding energy. It's that between two peaks of one sample, with one Fermi level, in the limit of few defects. A defect that moves the Fermi level also moves all the peaks together, which isn't counted. A charged defect's own potential is counted, with no screening by free carriers or by a nearby defect of the other sign. The initial-state part is from the Kohn–Sham core level in the ground state, and the screening part is the rest, which is negative where the electrons screen the hole better than at the reference. The final state is the one that an SCF with a closed shell reached, and there are no satellites, widths or intensities. Few atoms lie beside a dilute defect, so a shift doesn't show that its peak could be seen. A small v is a vacancy.", "lab_check": "This method missed its lab check, whose mark was a mean miss of 25%. On 36 shifts of a host's atom with one or two known bonds changed, r²SCAN's mean miss was 0.63 eV, or 56% of the measured shifts' mean size (59% in HSE06 and 52% in PBEsol). Of the 34 that were measured at 0.3 eV or more, it gave 33 the right sign and 1 almost no shift, but it gave the smaller shift of Si–H in silicon the wrong sign. All are lines of O, C, Si, Ge or As, so no metal's line was checked, and none was measured at a lone defect in a bulk crystal. They are of the same bond at a surface, at an interface or in a film, where its strain, screening and charge differ. Our shift was too large in 13 of the 14 where our defect was charged (mostly O–H), and too small in 15 of the 22 where it was neutral. On 6 shifts between two forms of a guest, mostly in heavily doped or implanted samples, r²SCAN's mean miss was 2.55 eV (89%), with every sign right. Most of that miss is from two shifts in SiO₂ between forms of opposite charge, which it made about 2.5 times too large.", "known_error": "In our tests in r²SCAN, a cell about twice as large moved 35 shifts at 16 charged defects by a mean 0.02 eV (1.5% of their mean size) and at most 0.08, and 12 shifts at 6 neutral ones by a mean 0.04 eV (6%) and at most 0.15, at a deep defect in silicon. A cutoff of 600 eV with harder PAW files for the light elements moved 20 shifts by a mean 0.01 eV (0.7%). Like atoms' core levels in the perfect cells differ by up to 0.04 eV, and mostly by under 0.01, so a shift of under 0.1 eV means little. Searching 47 defects again, with three times the random moves, found a state that was over 0.1 eV lower at 5 of their 154 stable charges (3%), all in oxides.", "notes": ["C's own line isn't given, as this defect is the reference for C's other forms in this crystal.", "In our test on one pair of gas molecules, the frozen core of this PAW file for Mg made the Mg 2p shift 13% larger than all-electron ΔSCF's in PySCF."], "lines": [{"line": "Mg 2p", "atom": "Mg4", "which": "the Mg whose bonds the defect changes most, or one of several such, which is on or near a site of its own, 2.1 Å from the nearest part of the defect", "neighbours_in_r²SCAN": "1 C at 2.05 Å and 5 O at 2.16 to 2.19 Å", "Bader_charge_in_r²SCAN_e": 1.63, "against": "the line of Mg in the perfect crystal", "shift_eV": {"r²SCAN": -2.11, "HSE06": -2.09, "PBEsol": -1.97}, "agreement_between_methods": "The three methods agree on the sign. They span 0.14 eV, or 7% of their mean size.", "parts_in_r²SCAN_eV": {"initial_state": -1.83, "screening": -0.28}, "alignment_and_images_included_in_r²SCAN_eV": -0.73, "reference_sites_in_r²SCAN": [{"neighbours": "6 O at 2.10 Å", "Bader_charge_e": 1.67}]}, {"line": "O 1s", "atom": "O10", "which": "of the O at and around the defect, the one with the largest initial-state shift, which is on or near a site of its own, 3.1 Å from the nearest part of the defect", "neighbours_in_r²SCAN": "6 Mg at 2.02 to 2.19 Å", "Bader_charge_in_r²SCAN_e": -1.68, "against": "the line of O in the perfect crystal", "shift_eV": {"r²SCAN": -1.15, "HSE06": -1.14, "PBEsol": -1.11}, "agreement_between_methods": "The three methods agree on the sign. They span 0.04 eV, or 4% of their mean size.", "parts_in_r²SCAN_eV": {"initial_state": -1.07, "screening": -0.08}, "alignment_and_images_included_in_r²SCAN_eV": -0.71, "reference_sites_in_r²SCAN": [{"neighbours": "6 Mg at 2.10 Å", "Bader_charge_e": -1.67}]}], "structure_in_r²SCAN": {"shape": "One C lies on a 6-fold site of O, with 6 Mg at 2.05 to 2.06 Å.", "largest_force_eV_per_Å": 0.02, "triplet_above_the_closed_shell_at_this_structure_and_k_point_eV": 3.19, "nearest_and_most_shifted_atoms": {"columns": "atom, x, y and z (Å from the defect's middle), Bader charge (e), and initial-state shift (eV; Mg 2p and O 1s) from its own site in the perfect crystal, or for one of the defect's own atoms from its reference", "rows": ["C1 0.000 0.000 0.000 -2.84 –", "Mg2 -0.001 2.054 0.000 +1.63 -1.83", "Mg3 0.000 -2.054 0.000 +1.63 -1.83", "Mg4 2.054 0.000 0.001 +1.63 -1.83", "Mg5 -0.001 0.000 2.055 +1.63 -1.83", "Mg6 0.001 0.000 -2.055 +1.63 -1.83", "Mg7 -2.055 0.000 -0.001 +1.63 -1.83", "O8 2.182 2.181 0.001 -1.68 -1.07", "O9 -0.001 2.180 2.182 -1.68 -1.07", "O10 0.001 2.181 -2.182 -1.68 -1.07", "O11 2.181 -2.181 0.001 -1.68 -1.07", "O12 -0.001 -2.181 2.182 -1.68 -1.07", "O13 0.001 -2.181 -2.182 -1.68 -1.07", "O14 -2.182 2.181 -0.001 -1.68 -1.07", "O15 -2.182 -2.181 -0.001 -1.68 -1.07", "O16 2.180 0.000 2.184 -1.68 -1.06"]}, "primitive_cell_Å": ["2.1019 -2.1019 0.0000", "-2.1019 0.0000 -2.1019", "2.1019 2.1019 0.0000"], "supercell_matrix": [[1, 4, 5], [-1, -2, 3], [3, -2, -1]], "nearest_image_Å": 12.6}, "run_times": ["r²SCAN relaxation in VASP, with core levels and a triplet's single point (160 atoms): 387 s on 16 vCPUs (AMD EPYC).", "r²SCAN relaxation of the perfect cell in VASP, with core levels and Bader charges (160 atoms): 262 s on 16 vCPUs (AMD EPYC).", "r²SCAN single point in VASP, and its Bader charges in critic2, 2 runs (160 atoms): 211 to 300 s each on 16 vCPUs (AMD EPYC).", "r²SCAN single points without a core hole and with each, in VASP, from a semilocal warm-up, 3 runs (160 atoms): 244 to 521 s each on 16 vCPUs (AMD EPYC).", "HSE06 single point without a core hole, in VASP, from a semilocal warm-up, 2 runs (160 atoms): 454 to 462 s each on 16 vCPUs (AMD EPYC).", "HSE06 single point with a core hole, in VASP, from a semilocal warm-up, 4 runs (160 atoms): 546 to 730 s each on 16 vCPUs (AMD EPYC).", "PBEsol single points without a core hole and with each, in VASP, from a semilocal warm-up, 3 runs (160 atoms): 115 to 212 s each on 16 vCPUs (AMD EPYC).", "PBEsol single point without a core hole, in VASP, from a semilocal warm-up (160 atoms): 59 s on 16 vCPUs (AMD EPYC)."]}